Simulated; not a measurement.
{"material": "Fe₂P on Ge(001)", "family": "metallic compounds on silicon and germanium", "design": {"semiconductor": "Ge", "face": "(001)", "contact": "Fe2P"}, "method": "Our DFT code. The contact is strained by up to 7% to fit the semiconductor's face, in up to eight orientations. For each, the learned potential PET-MAD searches where the two crystals end and how their outer atoms lie. Cells are ranked by its interface energy plus its energy for straining 1 nm of the contact. The lowest four, of those within 0.4 J/m² of the lowest, are relaxed in r²SCAN with PAW at 480 eV. Each alternates semiconductor and contact, with no vacuum and two interfaces, which are searched separately. Unless the face is polar, its barrier is the mean of the two. The electrostatic potential in the semiconductor's middle places the bulk's HSE06 band edges against r²SCAN's Fermi level, and the result is the mean over the cells. A cell's k-mesh is shifted to leave out the zone's centre and its other high-symmetry points, so that r²SCAN's narrow gap holds the Fermi level back less. VASP supplied the edges' small steps from the k-mesh to the true extrema, and the valence edge's rise by spin–orbit coupling.", "check_against_measurements": {"summary": "This method failed its comparison with measurements on such contacts. Against published barriers of 12 compound contacts on Si and Ge, half of them sputtered nitrides and most with one reading, it was 0.30 eV off (root mean square). The difference between two contacts was 0.36 eV off, which is worse than the 0.26 eV of predicting none, and had the right sign in only 7 of 18 pairs that differ by 0.2 eV or more. Three of the nitrides, including the worst miss, had an amorphous layer at the interface, which the calculation lacks, but it fails without them too. SiGe and interface energies are unchecked. So these values are this method's, and aren't known to be a real contact's.", "properties": {}}, "known_limit": "In the comparison with measurements, six of the seven contacts on Ge whose electron barriers were calculated under 0.35 eV measure 0.49 to 0.60 eV. So a low calculated electron barrier on Ge, or a high one for holes, is probably not a real contact's.", "no_result": "3 of its 4 cells gave no result, as their electrons didn't reach self-consistency, their distances or energies were impossible, or their runs were lost.", "run_times": ["structure search with the learned potential PET-MAD, 5 runs (148 to 244 atoms): 544 to 1,203 s each on 16 vCPUs (AMD EPYC, Intel Xeon).", "r²SCAN relaxation in our DFT code, with no result, 2 runs: 6,790 to 15,028 s each on 60 vCPUs (AMD EPYC).", "a step, with no result: 7,106 s on 16 vCPUs (AMD EPYC).", "r²SCAN relaxation in our DFT code (242 atoms): 16,414 s on 60 vCPUs (Intel Xeon).", "r²SCAN single point in our DFT code (242 atoms): 41,790 s on 60 vCPUs (Intel Xeon)."]}